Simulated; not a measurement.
{"formula": "SrCa5S6", "space_group": "C2/m", "property": "point defect", "of": {"defect": "interstitial H"}, "method": {"name": "r²SCAN supercell at one k-point, searched from several starting structures in PBEsol, corrected for its size, and set against HSE06's band edges", "program": "VASP 6.6.1, with our DFT code for the band edges and the permittivity, and pydefect 0.10.1 for the correction", "known_error": "Hydrogen's levels were 0.07 eV from measured ones on average in eight semiconductors, though in wide gaps it came out deep where a shallow state is also seen; formation energies were 0.5 eV off for Schottky and Frenkel pairs, nearly all in halides, and a like calculation of neutral oxygen vacancies was 0.8 eV off."}, "notes": ["Charges from +1 to −1 were calculated, in a supercell of 48 atoms whose images lie 10.8 Å apart. There, at one mean-value k-point, away from Γ, VASP relaxed twelve defect structures with PBEsol, and then, with r²SCAN, the best at each charge that the defect held. A relaxation stops, often at its first step in the second functional, once it is predicted to gain under 4 meV more in the first or 8 meV in the second, and that gain is counted. One that runs out of steps may have up to 50 meV left. The size correction (after Kumagai and Oba) uses a static permittivity of 11.0.", "H₂ is taken as no richer than at 1000 K and 1 bar, and all else is at 0 K. Steam and hydrogen's other gaseous compounds are counted only as solids at 0 K, so in a crystal that hydrogen reduces easily the true formation energy is higher.", "Only its likeliest places were calculated, so a lower one may have been missed. Only the nearest neighbours are listed, so longer bonds may be left out. HSE06 often makes so wide a gap too narrow, by a few tenths of an eV or, in the widest, by over 2 eV, so levels may lie further from one edge or both than is given, and one just inside the true gap may be missed. The edges' error also passes into the formation energies of charged states, and of those with a shallow or localised carrier.", "The remaining notes are on the crystal's structure and ground state.", "The gap in r²SCAN is typically 20 to 30% too narrow, by our tests."], "structure": {"cell": {"a": 7.053, "b": 12.215, "c": 7.05, "beta": 109.49}, "sites": [["Sr", "2a", 0, 0, 0], ["Ca", "2d", 0, 0.5, 0.5], ["Ca", "4g", 0, 0.3331, 0], ["Ca", "4h", 0, 0.1664, 0.5], ["S", "4i", 0.2561, 0, 0.7447], ["S", "8j", 0.2446, 0.3294, 0.746]], "relaxed_in": "r²SCAN", "starting_structure": "a calculated one from the Alexandria database"}, "values": {"host_band_gap_eV": 3.42, "stable_charges": [1, -1], "transition_levels": [{"charges": "+1/-1", "above_valence_band_eV": 2.16, "below_conduction_band_eV": 1.26}], "formation_energy_with_fermi_level_at_valence_band_top_eV": {"+1": 0.12, "-1": 4.43}, "formation_energy_with_fermi_level_in_mid_gap_eV": 1.83, "growth_for_these_energies": {"favours_the_defect": "most", "chemical_potentials_from_elements_at_0_K_eV": {"H": -0.71}, "in_equilibrium_with": ["H₂ gas at 1000 K and 1 bar"]}}, "ground_state": {"method": "r²SCAN", "program": "our DFT code", "energy_above_hull_meV_per_atom": 10, "magnetic_order": "none"}, "notes_on_the_results": {"notes": ["Aligned by the mean electrostatic potential, HSE06's valence-band top lies 0.40 eV below r²SCAN's, and its conduction-band bottom 0.20 eV above r²SCAN's, whose gap is 2.82 eV with the supercell's settings. Unless it is said below, a deep level stays put while those edges move, so its depth changes by that edge's shift.", "The level (+1/−1) takes more than one electron at once (negative U), and there the charge 0 lies 0.28 eV higher with its electron self-trapped (and its self-interaction taken out).", "At a charge of +1, it has 1 S at 1.37 Å. At a charge of −1, it has 3 Ca at 2.28 Å, 1 Sr at 2.38 Å and 4 S at 2.66 to 2.75 Å.", "The following capture's numbers are only for information, and aren't settled, since one of its two states is never stable. At a charge of 0 the defect can capture a hole from the valence-band top, which frees 2.44 eV. The atoms then move, by 2.5 amu^½ Å in mass-weighted distance, and give 1.57 eV to phonons, so the emission peaks at 0.87 eV. Of that relaxation, 0.21 eV is the correction for the cell's size, mostly for the ions' polarisation beyond it. The motion and its forces are only those within the cell. By the forces that set off that motion, the phonons' mean energy is 85 meV, and so the Huang–Rhys factor is 18. That makes the band 0.86 eV wide at half its height in the cold, and 0.89 eV at 300 K. The two states' parabolas cross 0.12 eV up, which is the classical barrier to capture without light. Any error in HSE06's gap passes into these energies. This capture is at the level (+1/0), 2.44 eV above the valence-band top and 0.98 eV below the conduction-band bottom. That isn't among the levels above, since the state at a charge of 0 misses being stable by 0.28 eV where it comes nearest. In that state the electron traps itself. 33% of its orbital is on one S, with 26% on one H nearby. The S's bond to H, of 1.37 Å, lengthens by 0.44 Å, its 5 bonds to Ca, of 2.97 to 3.06 Å, shorten by between 0.07 and 0.14 Å, and its bond to Sr, of 3.03 Å, shortens by 0.10 Å.", "With the Fermi level at the valence-band top, the formation energy is 2.56 eV at a charge of 0. By these runs that charge is never stable."]}, "run_times": {"this_property": ["Our DFT code, r²SCAN single point (12 atoms, 36 k-points): 7 s on 4 vCPUs (AMD EPYC).", "Our DFT code, HSE06 single point with band energies (12 atoms, 36 k-points, bands at 1 k-point): 30 s on 16 vCPUs (AMD EPYC).", "Our DFT code, r²SCAN single point with band energies (12 atoms, 4×4×4 k-mesh, bands at 4 k-points): 8 s on 4 vCPUs (AMD EPYC).", "Our DFT code, r²SCAN DFPT Γ-point phonons, permittivity and Born charges with their ground state (12 atoms, 36 k-points, further k-points of its own for the field's response): 26 s on 16 vCPUs (AMD EPYC).", "pydefect, finite-size charge corrections, 17 runs: 2 to 3 s each on 4 vCPUs (AMD EPYC), summing to 49 s.", "Its runs, timed or not, include those on the perfect crystal, and any on an element, but not those behind its hull of competing phases."]}}